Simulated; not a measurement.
{"material": "amorphous SiO₂/largely crystalline HfO₂ with an oxide layer of 75% Ho and 25% Gd", "family": "dipole layers between amorphous silica and largely crystalline hafnia", "design": {"dopant": "Ho", "codopant": "Gd", "share": 25}, "added_cations_1e14_per_cm2": {"Gd": 1.81, "Ho": 5.44}, "method": "Learned potentials made this structure. NEP89 quenched the two films, and PET-MAD relaxed them, and then, with every mass set to 25 u, melted the middle of the stack at 5000 K, held it at 3200 K for 4.5 ps, cooled it to 1400 K in 9 ps and then to 100 K, and relaxed it. r²SCAN in VASP at 420 eV (PAW, Γ point, dipole correction) then relaxed it for up to 12 steps, towards 0.12 eV/Å. Atoms tagged 0 stayed where the potentials put them, and those tagged 2 moved as one body. A threshold shift is the vacuum step of a blank, which is the same stack with a layer of HfO₂, less this stack's. The learned potential is poor for open 4f shells, so it melted Y in place of Gd, and only the DFT relaxation tells the two apart. There Gd is trivalent, with its 4f electrons held in the core, so their levels are left out of the gap. The learned potential is poor for open 4f shells, so it melted Y in place of Ho, and only the DFT relaxation tells the two apart. There Ho is trivalent, with its 4f electrons held in the core, so their levels are left out of the gap. Our DFT code has no PAW file of Eu, Gd or Yb with 4f in the core, so VASP calculated these cells. The undoped ones are our DFT code's.", "check_against_measurements": "This method missed its check: for six elements, differences between mean shifts were 0.32 V off, where 0.25 was allowed and predicting no change gives 0.44. That supports a large change's direction, and not its size. The other quantities are unchecked. Measured with Gd alone, in other stacks: about −0.35 V from a cap of unknown dose, though +0.11 V without the gate's silicon overlayer (Caraveo-Frescas et al., Applied Physics Letters, 2012). No measured shift was compared for Ho.", "limits": "There is no silicon channel, gate metal or fixed charge, and the layer was put at the interface by hand. The potentials have no explicit long-range electrostatics. PET-MAD's energies favour large dipoles more than r²SCAN's do, so it probably exaggerates differences between layers. The slab's free faces can set its gap. The melt's height is fixed by an assumed volume for each oxide, which the added thickness mostly repeats.", "note": "This is one small glass. Its step scatters from glass to glass by 0.6 to 1.2 V, depending on the layer, so only the mean of many is a prediction. A state's shares are of its weight inside VASP's PAW spheres, and another division would give other shares.", "caution": "Some of these results are doubtful; see the notes after them.", "zero_of_the_shifts": "The blank only adds HfO₂ to HfO₂, which should shift nothing, yet its vacuum step lies 0.26 ± 0.05 V from that of the stack with no layer, for an unknown cause. So the zero of these shifts is unsure by about that much, and those from the blank were mostly more negative than the measured ones. This layer's mean shift is negative from the blank and positive from the stack with no layer, so the calculation doesn't show which way it moves a threshold.", "threshold_shift_of_all_cells_V": {"mean": -0.245, "standard_error": 0.076, "cells": 127, "mean_from_the_stack_with_no_layer": 0.015}, "left_out_of_the_mean_because": "the gap was under 0.2 eV", "r2SCAN": {"vacuum_step_hafnia_less_silica_eV": -3.223, "slab_gap_eV": 0.047, "highest_filled_state_shares": {"O": 0.99, "Si": 0.01, "Hf": 0.0, "Ho": 0.0, "Gd": 0.0}, "lowest_empty_state_shares": {"O": 0.15, "Si": 0.0, "Hf": 0.84, "Ho": 0.0, "Gd": 0.0}, "threshold_shift_V": 1.432, "largest_force_left_eV_per_angstrom": 0.756, "dopants": {"Gd": {"effective_coordination_number": 4.65, "oxygen_bond_angstrom": 2.237, "share_of_its_oxygens_on_Si": 0.6, "share_of_its_oxygens_on_Hf": 0.4}, "Ho": {"effective_coordination_number": 5.35, "oxygen_bond_angstrom": 2.253, "share_of_its_oxygens_on_Si": 0.36, "share_of_its_oxygens_on_Hf": 0.64}}, "Si_O_Si_bridges": 43, "oxygens_on_one_Si": 10, "O_O_bonds": 0}, "structure_from_the_learned_potentials": {"cell_angstrom": [10.5, 10.5, 29.0], "elements": "O O Si O Si O Si O O O O Si O Si O O Si O O O O O O Si O O O O Si O O O Si Si Si O O Si O O Si O Si O O Si Si O O Si O Si Si O Si Si O O O O O O O O O O O Si O O Si Si Hf O O Hf O Hf Hf O O O O O O Hf O Hf O O O O O Hf Hf O Hf Hf O O Hf Hf O O Hf Hf Hf O O Hf O Hf O O O O O O Hf Hf O O O Hf O Hf O O O O O O O O O O O O Hf O O O Hf Hf Ho O Ho Gd O O Ho Ho Ho O O O O Gd O O O Ho O O", "tags": "11100011000100101010111111001111011110100100110001010000101110011011010122222211221222221121222212211121121121211122221212121121112111112112112111111111111111111111", "positions_angstrom": [[5.706, 6.286, 13.925], [2.076, 9.653, 12.894], [0.195, 4.796, 11.874], [10.055, 2.446, 8.874], [4.059, 4.326, 5.924], [10.076, 6.903, 7.715], [2.425, 6.514, 10.617], [7.988, 2.112, 12.208], [9.13, 8.247, 5.837], [6.52, 6.773, 7.678], [8.006, 0.011, 5.769], [3.301, 8.635, 12.8], [5.602, 4.932, 5.858], [1.937, 6.441, 5.616], [1.407, 7.346, 9.664], [5.473, 0.71, 6.506], [6.077, 5.214, 12.758], [7.048, 4.171, 7.91], [8.366, 7.756, 12.313], [9.766, 10.467, 7.622], [6.656, 0.016, 11.218], [5.625, 8.451, 9.866], [3.389, 7.841, 14.245], [3.377, 1.481, 9.387], [3.997, 2.983, 9.57], [8.024, 6.175, 16.441], [3.003, 5.303, 5.078], [2.064, 6.485, 7.241], [8.094, 0.634, 11.521], [8.008, 7.46, 9.73], [1.629, 3.999, 9.108], [3.164, 7.45, 11.688], [3.913, 1.186, 6.35], [8.383, 8.848, 13.472], [8.204, 6.665, 11.134], [4.647, 9.381, 12.258], [3.494, 5.657, 9.779], [9.46, 9.825, 6.132], [6.926, 5.749, 11.497], [7.665, 1.368, 7.963], [1.809, 9.397, 5.873], [8.84, 10.294, 12.75], [6.841, 5.403, 6.855], [6.835, 9.361, 7.882], [7.016, 8.912, 14.312], [0.823, 2.785, 9.799], [6.793, 7.977, 8.737], [0.389, 10.054, 5.348], [3.007, 0.001, 5.641], [5.283, 9.752, 10.796], [3.948, 2.685, 5.632], [3.236, 4.288, 8.943], [1.074, 7.456, 8.076], [0.328, 6.162, 5.311], [9.141, 1.09, 8.638], [9.542, 6.713, 6.189], [0.801, 3.898, 16.004], [3.537, 4.511, 7.404], [4.296, 0.318, 10.044], [6.801, 1.835, 14.677], [9.52, 5.703, 11.243], [3.166, 1.264, 7.796], [1.465, 8.93, 7.436], [0.201, 4.612, 13.502], [1.624, 5.54, 11.671], [2.218, 7.992, 5.111], [9.119, 2.858, 14.568], [7.757, 2.698, 13.701], [8.254, 5.712, 6.076], [0.236, 3.316, 11.231], [6.946, 0.243, 7.012], [0.151, 3.395, 14.592], [9.837, 8.876, 23.485], [2.834, 2.378, 21.916], [8.083, 4.782, 23.912], [8.086, 0.968, 22.396], [9.832, 2.381, 21.913], [4.585, 0.968, 22.4], [4.489, 5.304, 18.393], [8.07, 1.251, 20.224], [2.834, 7.626, 21.9], [1.086, 10.02, 23.917], [8.016, 8.956, 19.844], [8.089, 10.025, 23.918], [9.836, 5.099, 22.097], [6.336, 8.877, 23.489], [6.334, 10.353, 22.107], [1.087, 6.214, 22.38], [6.437, 0.899, 18.227], [7.973, 3.749, 19.892], [4.582, 10.024, 23.922], [1.076, 9.088, 20.161], [9.841, 7.627, 21.897], [2.836, 3.632, 23.498], [6.335, 3.635, 23.493], [8.083, 2.339, 23.869], [2.764, 2.751, 19.763], [9.834, 3.633, 23.495], [9.837, 10.353, 22.101], [4.696, 5.591, 16.323], [4.405, 0.115, 18.294], [8.058, 5.261, 18.399], [4.587, 2.337, 23.873], [4.564, 3.781, 19.834], [6.322, 7.784, 19.876], [1.086, 0.967, 22.395], [9.795, 2.728, 19.723], [1.138, 6.581, 20.256], [1.085, 7.578, 23.855], [9.949, 7.78, 19.854], [1.086, 4.776, 23.913], [0.97, 5.093, 17.733], [1.466, 10.183, 16.074], [6.297, 3.896, 17.928], [6.336, 5.1, 22.092], [8.088, 7.584, 23.851], [6.331, 2.379, 21.913], [2.837, 5.097, 22.099], [2.796, 7.837, 19.834], [8.086, 6.217, 22.378], [2.842, 3.97, 17.865], [4.587, 4.781, 23.914], [8.095, 6.433, 20.194], [2.835, 8.875, 23.488], [1.064, 1.302, 20.262], [8.262, 10.434, 18.54], [1.081, 2.334, 23.87], [4.532, 6.514, 20.24], [9.675, 8.684, 14.45], [4.843, 9.09, 16.661], [6.337, 7.63, 21.899], [2.628, 1.332, 18.251], [2.877, 6.614, 18.211], [4.543, 1.249, 20.087], [9.857, 6.463, 18.329], [1.054, 3.831, 19.682], [4.589, 7.583, 23.851], [4.586, 1.406, 16.481], [6.315, 2.544, 19.69], [2.835, 10.351, 22.104], [9.865, 1.222, 18.283], [7.746, 9.378, 16.886], [4.586, 6.216, 22.378], [1.042, 10.475, 18.674], [6.165, 7.188, 15.901], [6.225, 6.581, 18.278], [2.492, 2.218, 16.119], [6.269, 10.479, 15.706], [4.834, 9.06, 19.604], [10.024, 9.124, 18.194], [2.681, 8.228, 16.346], [5.553, 3.426, 15.803], [3.49, 5.482, 13.913], [9.66, 4.021, 18.045], [3.637, 3.552, 14.908], [1.04, 6.686, 16.343], [6.994, 4.126, 13.643], [0.58, 10.434, 14.077], [8.988, 0.553, 10.19], [1.86, 1.538, 10.034], [2.717, 9.3, 18.31], [9.564, 7.735, 16.454], [4.65, 4.608, 12.389], [1.052, 2.075, 14.292]]}, "structure_after_r2SCAN": {"cell_angstrom": [10.5, 10.5, 29.0], "elements": "O O Si O Si O Si O O O O Si O Si O O Si O O O O O O Si O O O O Si O O O Si Si Si O O Si O O Si O Si O O Si Si O O Si O Si Si O Si Si O O O O O O O O O O O Si O O Si Si Hf O O Hf O Hf Hf O O O O O O Hf O Hf O O O O O Hf Hf O Hf Hf O O Hf Hf O O Hf Hf Hf O O Hf O Hf O O O O O O Hf Hf O O O Hf O Hf O O O O O O O O O O O O Hf O O O Hf Hf Ho O Ho Gd O O Ho Ho Ho O O O O Gd O O O Ho O O", "tags": "11100011000100101010111111001111011110100100110001010000101110011011010122222211221222221121222212211121121121211122221212121121112111112112112111111111111111111111", "positions_angstrom": [[5.671, 6.303, 13.725], [2.166, 9.643, 12.825], [0.217, 4.818, 11.792], [10.055, 2.446, 8.874], [4.059, 4.326, 5.924], [10.076, 6.903, 7.715], [2.449, 6.534, 10.578], [8.059, 2.183, 12.106], [9.13, 8.247, 5.837], [6.52, 6.773, 7.678], [8.006, 0.011, 5.769], [3.394, 8.63, 12.745], [5.602, 4.932, 5.858], [1.937, 6.441, 5.616], [1.417, 7.371, 9.668], [5.473, 0.71, 6.506], [6.101, 5.238, 12.569], [7.048, 4.171, 7.91], [8.519, 7.695, 12.216], [9.766, 10.467, 7.622], [6.628, 0.141, 11.131], [5.647, 8.452, 9.884], [3.46, 7.824, 14.179], [3.368, 1.475, 9.377], [3.996, 2.964, 9.594], [7.98, 6.292, 16.237], [3.003, 5.303, 5.078], [2.064, 6.485, 7.241], [8.084, 0.696, 11.436], [8.072, 7.54, 9.666], [1.648, 4.004, 9.098], [3.256, 7.429, 11.653], [3.913, 1.186, 6.35], [8.433, 8.834, 13.318], [8.282, 6.655, 10.988], [4.731, 9.4, 12.244], [3.493, 5.641, 9.772], [9.46, 9.825, 6.132], [6.976, 5.784, 11.347], [7.665, 1.368, 7.963], [1.809, 9.397, 5.873], [8.796, 10.313, 12.649], [6.841, 5.403, 6.855], [6.835, 9.361, 7.882], [7.052, 8.833, 14.146], [0.839, 2.779, 9.762], [6.793, 7.977, 8.737], [0.389, 10.054, 5.348], [3.007, 0.001, 5.641], [5.3, 9.785, 10.75], [3.948, 2.685, 5.632], [3.269, 4.268, 8.932], [1.074, 7.456, 8.076], [0.328, 6.162, 5.311], [9.141, 1.09, 8.638], [9.542, 6.713, 6.189], [0.764, 4.019, 15.89], [3.537, 4.511, 7.404], [4.245, 0.283, 10.033], [6.703, 1.927, 14.457], [9.582, 5.673, 11.048], [3.166, 1.264, 7.796], [1.465, 8.93, 7.436], [0.074, 4.674, 13.413], [1.658, 5.596, 11.701], [2.218, 7.992, 5.111], [9.062, 2.892, 14.54], [7.752, 2.778, 13.574], [8.254, 5.712, 6.076], [0.328, 3.319, 11.224], [6.946, 0.243, 7.012], [0.08, 3.481, 14.513], [9.814, 9.024, 23.21], [2.81, 2.527, 21.641], [8.059, 4.931, 23.636], [8.063, 1.117, 22.121], [9.809, 2.529, 21.638], [4.561, 1.117, 22.124], [4.47, 5.406, 18.154], [8.059, 1.383, 19.975], [2.811, 7.774, 21.624], [1.062, 10.169, 23.642], [7.981, 9.063, 19.574], [8.065, 10.173, 23.642], [9.813, 5.247, 21.822], [6.313, 9.026, 23.214], [6.311, 10.501, 21.832], [1.064, 6.362, 22.104], [6.417, 0.994, 17.986], [7.927, 3.861, 19.65], [4.559, 10.172, 23.647], [1.067, 9.206, 19.898], [9.817, 7.775, 21.622], [2.813, 3.78, 23.222], [6.312, 3.783, 23.218], [8.06, 2.487, 23.593], [2.731, 2.881, 19.501], [9.811, 3.781, 23.22], [9.814, 10.501, 21.826], [4.719, 5.602, 16.142], [4.374, 0.25, 18.041], [8.0, 5.377, 18.178], [4.564, 2.485, 23.598], [4.548, 3.892, 19.592], [6.293, 7.9, 19.627], [1.062, 1.116, 22.12], [9.754, 2.852, 19.476], [1.136, 6.705, 19.96], [1.062, 7.726, 23.58], [9.93, 7.921, 19.607], [1.063, 4.925, 23.638], [0.905, 5.225, 17.57], [1.401, 10.23, 15.964], [6.267, 3.976, 17.704], [6.312, 5.248, 21.816], [8.065, 7.732, 23.575], [6.308, 2.528, 21.637], [2.814, 5.245, 21.824], [2.804, 7.984, 19.578], [8.063, 6.366, 22.102], [2.812, 4.117, 17.676], [4.564, 4.929, 23.638], [8.039, 6.557, 19.958], [2.812, 9.023, 23.212], [1.058, 1.429, 20.004], [8.245, 10.564, 18.311], [1.058, 2.482, 23.595], [4.522, 6.641, 19.999], [9.732, 8.727, 14.298], [4.82, 9.155, 16.49], [6.314, 7.778, 21.623], [2.606, 1.47, 18.008], [2.954, 6.799, 17.958], [4.514, 1.381, 19.824], [9.777, 6.576, 18.135], [1.018, 3.944, 19.452], [4.566, 7.732, 23.575], [4.533, 1.513, 16.273], [6.278, 2.666, 19.426], [2.812, 10.5, 21.828], [9.848, 1.351, 18.054], [7.806, 9.537, 16.636], [4.563, 6.364, 22.103], [1.035, 10.597, 18.405], [6.086, 7.215, 15.682], [6.199, 6.684, 18.047], [2.471, 2.388, 15.935], [6.208, 10.511, 15.462], [4.838, 9.188, 19.347], [10.002, 9.247, 17.991], [2.648, 8.301, 16.186], [5.513, 3.491, 15.6], [3.504, 5.516, 13.628], [9.615, 4.158, 17.853], [3.604, 3.671, 14.724], [0.994, 6.808, 16.244], [7.043, 4.227, 13.523], [0.607, 10.523, 13.878], [9.032, 0.522, 10.168], [1.851, 1.52, 10.021], [2.723, 9.451, 18.106], [9.505, 7.853, 16.282], [4.702, 4.569, 12.211], [1.021, 2.19, 14.202]]}, "notes_on_the_results": {"known_limit": "Where our DFT code holds a lanthanide's 4f shell in the core, it uses pslibrary's PAW files with an added f projector. That projector was set by agreement with VASP, so a repeat in VASP isn't wholly independent. "}, "run_times": ["melt and quench of 2 cells with the learned potential PET-MAD, 64 runs (164 atoms): 2,476 to 5,236 s each on 4 vCPUs (AMD EPYC, Intel Xeon).", "r²SCAN relaxation in VASP, 128 runs (164 atoms): 1,748 to 6,874 s each on 16 vCPUs (AMD EPYC, Intel Xeon).", "HSE06 single point in VASP, 4 runs (164 atoms): 1,313 to 2,103 s each on 16 vCPUs (AMD EPYC, Intel Xeon)."]}